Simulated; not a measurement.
{"formula": "Ti3Ta2Ge3", "space_group": "P6_3/mcm", "property": "optical response and colour of a metal", "method": {"name": "r²SCAN", "program": "dft", "known_error": "In our tests on 21 metals, its reflectance near 633 nm missed the measured one by 4 percentage points in the median, but by 19 to 28 in copper, TiN and AuAl₂, and in an earlier test by 38 in VN."}, "notes": ["The spectrum is that of independent particles, without local fields or spin–orbit coupling. The free electrons' damping isn't calculated, but taken as 0.1 eV. The transitions between bands are smeared by 0.1 eV, and their lifetimes, which would smooth peaks and dips, are left out.", "A reflectance is a flat surface's at normal incidence, and the colour is that of its mirror reflection in daylight. They and ε are means over polarisations. The film is free-standing and has that mean ε, and the sunlight is AM1.5G. The sphere is far smaller than the wavelength, and a value for a range is a mean over photon energy.", "The lowest plasmon is taken as the first energy at which ε₁ rises through zero with an ε₂ under 2, or under 5 if that zero is sharp. The strongest peak of energy loss can lie far higher. Over 8 eV ε₁ often grazes zero, so the plasmon can be many eV wide, and another zero could have counted. Its energy hasn't been tested against measurement."], "values": {"unscreened_plasma_energy_of_free_electrons_eV": 2.57, "least_unscreened_plasma_energy_over_polarisations_eV": 1.82, "polarisation_of_plasmon_and_onset": "along c", "lowest_plasmon_eV": 19.5, "interband_onset_eV": null, "reflectance_percent": {"450 nm": 45, "550 nm": 51, "633 nm": 54, "650 nm": 55}, "permittivity_at_633_nm": {"ε1": -0.6, "ε2": 20}, "interband_ε2": {"0.5 eV": 55, "0.75 eV": 33, "1 eV": 35, "1.25 eV": 40, "1.5 eV": 30, "2 eV": 19, "3 eV": 11, "5 eV": 12}, "plasmonic_quality_−ε1/ε2_at_633_nm": 0.03, "colour_CIELAB": {"L*": 77, "a*": -1, "b*": 6, "C*": 6}, "sunlight_absorbed_by_an_opaque_piece_percent": 44, "daylight_through_a_10_nm_film_percent": 24, "width_of_hyperbolic_range_eV": 0.0, "absorption_of_a_small_sphere_in_water_um2_per_um3": {"400 to 700 nm": 16, "700 to 1350 nm": 4.3}, "mean_interband_ε2_from_800_to_2500_nm": 37}, "structure": {"cell": {"a": 7.62, "c": 5.305}, "sites": [["Ti", "6g", 0.2608, 0, 0.25], ["Ta", "4d", "1/3", "2/3", 0], ["Ge", "6g", 0.6192, 0, 0.25]], "relaxed_in": "r²SCAN", "starting_structure": "a guess, made by putting other elements into a structure that a learned potential had relaxed, and scaling its cell"}, "ground_state": {"method": "r²SCAN", "program": "dft", "energy_above_hull_meV_per_atom": 33, "magnetic_order": "none"}, "notes_on_the_results": {"notes": ["The free electrons' plasma energy is 2.57 eV (1.8 across c and 3.6 along c). The plasmon is given for light polarised along c, where the crystal conducts best. That polarisation's ε₁ first rises through zero at 0.92 eV, but with an ε₂ of 31 that is too damped to count as a plasmon. The lowest zero that is sharp, or has little loss, is the plasmon at 19.50 eV.", "Up to 8 eV, the mean ε₂ of the transitions between bands has local peaks of 41 at 1.2 eV and 13 at 5.2 eV. For light polarised along c, the ε₂ of the transitions between bands is already over 1 at 0.3 eV, the lowest energy that is looked at, so no onset is given. A clear window, in which it stays under 1 just above the plasmon, is looked for only where the plasmon lies under 5 eV.", "At 633 nm, by axis, ε is 0.68 + 20i across c and −3.2 + 22i along c. Depending on the polarisation, it reflects 53% across c and 58% along c, a contrast of 5 points.", "Between 0.5 and 5 eV, a small sphere of it in water absorbs with its most prominent peak at 4.24 eV, where its cross-section for each volume is 33 μm² per μm³ and ε is 2.4 + 10i for the polarisation that absorbs most. The sphere's plasmon needs ε₁ near −3.5 and a small ε₂.", "From 0.40 eV to 0.91 eV, ε₁ is negative for one polarisation and positive for another, and that is the widest of several such stretches. But to count as hyperbolic it has to be larger in size than ε₂ in both, and no such range is 0.05 eV wide. Within that stretch it comes nearest at 0.68 eV, where ε is 11 + 35i across c and −14 + 46i along c."]}, "run_times": {"this_property": ["r²SCAN single point with independent-particle optics (16 atoms, 288 k-points, 236 bands, k·p interpolation between the k-points): 3.0 min on 4 vCPUs (AMD EPYC)."]}}